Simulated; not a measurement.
{"formula": "Al8Si", "space_group": "I4/mmm", "property": "optical response and colour of a metal", "method": {"name": "r²SCAN", "program": "dft", "known_error": "In our tests on 21 metals, its reflectance near 633 nm missed the measured one by 4 percentage points in the median, but by 19 to 28 in copper, TiN and AuAl₂, and in an earlier test by 38 in VN."}, "notes": ["The spectrum is that of independent particles, without local fields or spin–orbit coupling. The free electrons' damping isn't calculated, but taken as 0.1 eV. The transitions between bands are smeared by 0.1 eV, and their lifetimes, which would smooth peaks and dips, are left out.", "A reflectance is a flat surface's at normal incidence, and the colour is that of its mirror reflection in daylight. They and ε are means over polarisations. The film is free-standing and has that mean ε, and the sunlight is AM1.5G. The sphere is far smaller than the wavelength, and a value for a range is a mean over photon energy. The dip is the lowest clear local minimum from 390 to 750 nm, and its place is only rough.", "The lowest plasmon is taken as the first energy at which ε₁ rises through zero with an ε₂ under 2, or under 5 if that zero is sharp. The strongest peak of energy loss can lie far higher. Over 8 eV ε₁ often grazes zero, so the plasmon can be many eV wide, and another zero could have counted. Its energy hasn't been tested against measurement."], "values": {"unscreened_plasma_energy_of_free_electrons_eV": 10.84, "polarisation_of_plasmon_and_onset": "none, as they are those of the mean ε", "lowest_plasmon_eV": 16.56, "interband_onset_eV": null, "reflectance_percent": {"450 nm": 90, "550 nm": 88, "633 nm": 86, "650 nm": 85}, "permittivity_at_633_nm": {"ε1": -52, "ε2": 38}, "dip_in_reflectance": {"wavelength_nm": 700, "reflectance_percent": 82}, "interband_ε2": {"0.5 eV": 178, "0.75 eV": 87, "1 eV": 52, "1.25 eV": 32, "1.5 eV": 28, "2 eV": 34, "3 eV": 8.5, "5 eV": 1.7}, "plasmonic_quality_−ε1/ε2_at_633_nm": 1.4, "colour_CIELAB": {"L*": 95, "a*": 0, "b*": -1, "C*": 1}, "sunlight_absorbed_by_an_opaque_piece_percent": 10, "daylight_through_a_10_nm_film_percent": 6, "width_of_hyperbolic_range_eV": 0.0, "absorption_of_a_small_sphere_in_water_um2_per_um3": {"400 to 700 nm": 2.9, "700 to 1350 nm": 0.93}, "mean_interband_ε2_from_800_to_2500_nm": 64}, "structure": {"cell": {"a": 8.403, "c": 3.987}, "sites": [["Al", "8h", 0.3341, 0.3341, 0], ["Al", "8i", 0.3322, 0, 0], ["Si", "2a", 0, 0, 0]], "relaxed_in": "r²SCAN", "starting_structure": "a calculated one from the Alexandria database"}, "ground_state": {"method": "r²SCAN", "program": "dft", "energy_above_hull_meV_per_atom": 64, "magnetic_order": "none"}, "notes_on_the_results": {"notes": ["The free electrons' plasma energy is 10.84 eV (10.8 across c and 10.9 along c). With the transitions between bands, the lowest plasmon lies at 16.56 eV, where the mean ε₁ rises through zero and ε₂, with the free electrons' part, is 0.04.", "Up to 8 eV, the mean ε₂ of the transitions between bands has a local peak of 43 at 1.8 eV. It is already over 1 at 0.3 eV, the lowest energy that is looked at, so no onset is given. A clear window, in which it stays under 1 just above the plasmon, is looked for only where the plasmon lies under 5 eV.", "The absorption of a small sphere of it in water has no strong, clear peak between 0.5 and 5 eV, but rises to 21 μm² per μm³ by 5 eV. The sphere's plasmon needs ε₁ near −3.5 and a small ε₂."]}, "run_times": {"this_property": ["r²SCAN single point with independent-particle optics (9 atoms, 375 k-points, 43 empty bands): 2.6 min on 4 vCPUs (AMD EPYC)."]}}